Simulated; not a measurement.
{"formula": "CsLa2CuSeS3", "space_group": "Cmcm", "property": "band gap", "method": {"name": "HSE06, without phonons or spin–orbit coupling, but for the values that name the coupling", "program": "dft", "known_error": "In our tests on 80 compounds of Cu or Ag, HSE06 missed the measured gap by 0.35 eV on average, and was usually too narrow."}, "notes": ["Coordinates of k are in the reciprocal axes of the conventional cell."], "structure": {"cell": {"a": 4.207, "b": 14.701, "c": 14.278}, "sites": [["Cs", "4c", 0, 0.1112, 0.25], ["La", "8f", 0, 0.366, 0.0552], ["Cu", "4c", 0, 0.8307, 0.25], ["Se", "4c", 0, 0.4236, 0.25], ["S", "4a", 0, 0, 0], ["S", "8f", 0, 0.254, 0.6115]], "relaxed_in": "r²SCAN+rVV10", "starting_structure": "a calculated one from the Open Quantum Materials Database"}, "values": {"band_gap_eV": 1.85, "gap_type": "indirect", "valence_top_at": "Γ", "conduction_bottom_at": "zone-boundary point k = (0, 1, 0)", "least_direct_gap_eV": 1.92, "least_direct_gap_at": "zone-boundary point k = (0, 1, 0)", "band_gap_with_spin_orbit_eV": 1.85}, "ground_state": {"method": "r²SCAN+rVV10", "program": "dft", "energy_above_hull_meV_per_atom": 6, "band_gap_eV": 1.18, "magnetic_order": "none"}, "notes_on_the_results": {"notes": ["Spin–orbit coupling doesn't change the gap in r²SCAN on this structure, and so is taken not to change HSE06's."]}, "run_times": {"this_property": ["HSE06 single point with band energies (16 atoms, 40 k-points, bands at 2 k-points): 35 s on 32 vCPUs (Intel Xeon).", "r²SCAN single point, 2 runs (16 atoms): 19 s (24 k-points) and 35 s (96 k-points) on 4 vCPUs (Intel Xeon).", "r²SCAN single point with band energies (16 atoms, 24 k-points, bands at 60 k-points): 14 s on 16 vCPUs (AMD EPYC).", "r²SCAN single point with band energies, 2 runs (16 atoms, 24 k-points): 24 s (bands at 9 k-points) and 41 s (bands at 25 k-points) on 4 vCPUs (Intel Xeon).", "r²SCAN+SOC single point with band energies (16 atoms, 24 k-points, with a search for the band edges over many further k-points): 33 s on 16 vCPUs (Intel Xeon).", "Together these used 39 vCPU-minutes.", "Of these, the runs added for a study of the band edges with spin–orbit coupling (methods run: r²SCAN, r²SCAN+SOC) used 20 vCPU-minutes.", "A calculation may also rest on runs that weren't added for it."]}}